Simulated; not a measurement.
{"formula": "Ca3ScGa4", "space_group": "P4/mmm", "property": "Bader charges", "method": {"name": "r²SCAN, with Bader's analysis of the density", "program": "our DFT code", "known_error": "In our tests on over 100 crystals, our DFT code's and VASP's mean charges of an element differed by 0.01 e in the median, and by about 0.3 e at most, in perchlorates, where our DFT code's match a calculation with all the electrons."}, "notes": ["A Bader charge is not an oxidation state: in a salt it's usually smaller, and in an alloy it also counts how the atoms share the space.", "Our own script averages the atoms' charges, and gives any maximum of the density on a bond between two like atoms of a non-metal or metalloid to those atoms.", "Electrons between the atoms, as in an electride, count as an atom's unless the density has a maximum there."], "structure": {"cell": {"a": 3.545, "c": 14.446}, "sites": [["Ca", "1a", 0, 0, 0], ["Ca", "2g", 0, 0, 0.2617], ["Sc", "1b", 0, 0, 0.5], ["Ga", "2h", 0.5, 0.5, 0.1313], ["Ga", "2h", 0.5, 0.5, 0.3981]], "relaxed_in": "r²SCAN", "starting_structure": "a calculated one from the Alexandria database"}, "values": {"mean_charges_e": {"Ca": 1.29, "Sc": 1.41, "Ga": -1.32}, "mean_basin_volumes_Å3": {"Ca": 14.7, "Sc": 12.7, "Ga": 31.2}}, "ground_state": {"method": "r²SCAN", "program": "our DFT code", "energy_above_hull_meV_per_atom": 55, "magnetic_order": "none"}, "run_times": {"this_property": ["Our DFT code, r²SCAN single point with Bader charges (8 atoms, 484 k-points): 13 s on 4 vCPUs (AMD EPYC)."]}}